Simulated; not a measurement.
{"formula": "CuAu4Ga2", "space_group": "R-3m", "property": "relaxed structure and formation energy", "method": {"name": "r²SCAN", "program": "dft", "known_error": "On alloys and other crystals with few anions or none in our tests, it missed measured formation enthalpies by 0.05 eV per atom and volumes by 1.5% on average. Its competing phases and elements may have used any of our builds. Put on one zero, their energies agreed within 0.13 meV per atom in nine of ten, but about one magnetic run in fifty ended in another state."}, "notes": ["A learned potential took the relaxation's first steps, and DFT finished it. No distortion of lower symmetry was looked for, except any that an order of spins or orbitals brings, so the crystal may be unstable against one.", "The values with spin–orbit coupling rest on a further run, with no atom moved. All the others leave it out.", "The hull is built from a list of measured and predicted phases of these elements, in the same method. Most of those were relaxed by a learned potential and then loosely by DFT, which in a few left the potential's cell as it was.", "In our tests the cohesive energies of 22 transition metals missed by 0.4 eV per atom on average, and a compound carries its elements' errors in proportion.", "The states at the Fermi level are averaged over about 0.1 eV.", "A label such as Au1 counts that element's sites, in the structure's order.", "The formation energy is relative to fcc Cu, fcc Au and α-Ga.", "Our list of phases has no other structure of this formula, so none was compared."], "values": {"formation_energy_eV_per_atom": -0.106, "energy_above_hull_meV_per_atom": 44, "cohesive_energy_eV_per_atom": 3.43, "band_gap_eV": 0.0, "states_at_fermi_level_per_eV_per_atom": 0.3, "unenhanced_sommerfeld_coefficient_mJ_per_K2_per_mol_of_atoms": 0.71, "density_g_per_cm3": 13.96, "volume_Å3_per_atom": 16.84, "magnetic_order": "none", "formation_energy_with_spin_orbit_eV_per_atom": -0.111, "band_gap_with_spin_orbit_eV": 0.0, "states_at_fermi_level_with_spin_orbit_per_eV_per_atom": 0.31, "dimensions_of_bonding": 3, "is_polar": false, "nearest_neighbours_Å": {"Au–Ga": 2.6, "Cu–Au": 2.7}, "neighbours": {"Cu": "8 Au at 2.70 Å and 6 Ga at 3.11 Å", "Au1": "4 Ga (1 at 2.60 and 3 at 2.68 Å), 1 Cu at 2.70 Å and 6 Au (3 at 3.05 and 3 at 3.07 Å)", "Au2": "4 Ga (3 at 2.67 and 1 at 2.76 Å), 3 Cu at 2.70 Å and 3 Au at 3.07 Å", "Ga": "8 Au at 2.60 to 2.76 Å and 3 Cu at 3.11 Å"}, "lowest_mixture_of_other_formulas": [{"formula": "Au3Ga2", "space_group": "Pnma", "share_of_atoms": 0.714, "formation_energy_eV_per_atom": -0.187, "structure_is_from": "Alexandria"}, {"formula": "CuAu", "space_group": "P4/mmm", "share_of_atoms": 0.286, "formation_energy_eV_per_atom": -0.055, "structure_is_from": "the Materials Project"}], "energy_above_that_mixture_meV_per_atom": 44}, "structure": {"cell": {"a": 4.378, "c": 21.305}, "sites": [["Cu", "3a", 0, 0, 0], ["Au", "6c", 0, 0, 0.1265], ["Au", "6c", 0, 0, 0.3782], ["Ga", "6c", 0, 0, 0.2484]], "relaxed_in": "r²SCAN", "before_relaxation": {"source": "a calculated one from the Alexandria database", "space_group": "R-3m", "cell": {"a": 4.437, "c": 21.578}, "sites": [["Cu", "3a", 0, 0, 0], ["Au", "6c", 0, 0, 0.1264], ["Au", "6c", 0, 0, 0.3773], ["Ga", "6c", 0, 0, 0.2478]]}}, "notes_on_the_results": {"notes": ["No lower state came from starting with parallel spins."]}, "run_times": {"relaxation_and_ground_state": ["The learned potential PET-MAD, first guess at the structure, which DFT may not use (7 atoms): 11 s on 4 vCPUs (AMD EPYC).", "r²SCAN single point, 5 runs (7 atoms): from 7 s (108 k-points, spin-polarised) to 15 s (864 k-points) on 4 vCPUs (AMD EPYC), summing to 51 s.", "r²SCAN relaxation (7 atoms, 392 k-points, 6 steps): 16 s on 4 vCPUs (AMD EPYC).", "r²SCAN relaxation (7 atoms, 864 k-points, 5 steps): 13 s on 16 vCPUs (AMD EPYC).", "r²SCAN single point with band energies (7 atoms, 392 k-points, bands at 213 k-points): 26 s on 4 vCPUs (AMD EPYC).", "r²SCAN single point with density of states (7 atoms, 196 k-points, 1,568-point k-mesh for the density of states): 18 s on 4 vCPUs (AMD EPYC).", "r²SCAN+SOC single point with density of states (7 atoms, 196 k-points, 1,568-point k-mesh for the density of states): 19 s on 16 vCPUs (AMD EPYC).", "Together these used 17 vCPU-minutes."]}}